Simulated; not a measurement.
{"material": "amorphous Si₄₄Ta₃₂Y₂₄ oxide", "family": "silicate, aluminate and oxynitride glasses", "design": {"Al": 0, "Mg": 0, "Sr": 0, "La": 0, "Y": 24, "Sc": 0, "Ta": 32, "Ti": 0, "nitrogen": 0}, "nominal_atomic_percent": {"Si": 14.47, "Ta": 10.53, "Y": 7.89, "O": 67.11}, "method": "A learned potential (a NEP fitted to r²SCAN) cooled 16 melts of about 401 atoms from 3656 K at 7 K/ps in LAMMPS. Anions were kept from pairing in the melts, and any percentage of N in the name is of the anions. The densities and neighbours are the potential's, at 300 K, over the 16 that stayed amorphous. The mean coordination counts the anions around a cation, which lie within 2.1 Å of Si, 2.6 Å of Ta and 3 Å of Y. The neighbours are counted in the same way. The rest are means over small cells, which the potential quenched faster. r²SCAN in the DFT code relaxed the atoms without spin, in a cell whose volume the potential had set, and HSE06 was run on the result. A gap lies between a cell's highest filled and lowest empty levels at Γ, so tail and defect states count. The formation energy is from the elements' crystals and O₂ and N₂ molecules, with no correction. The quench is many orders of magnitude faster than any real melt's, and the glass has no hydrogen or pores, so a deposited film may be denser or lighter. This composition may crystallise or unmix when it is really melted.", "check_against_measurements": {"summary": "This method's density was compared with 56 measurements on bulk silicate, aluminate and oxynitride glasses, of which 23 were new after the potential's last refit. It was 4% low on average and 11% low at worst, in the only glass with Ta, and a change between two glasses was off by 3.7% (root mean square). Only one glass had Ti, and every one with nitrogen also had Mg, Sr, Sc, Y or La. The number density is the same quantity over the known mean mass, so it has the same errors. No deposited film was compared, and nor was any gap, formation energy or coordination number.", "properties": {"density": {"bar": "met", "least_change_taken_as_resolved": "8%"}, "number density": {"bar": "met", "least_change_taken_as_resolved": "8%"}}}, "density_g_per_cm3": {"mean": 4.744, "standard_error": 0.023}, "atoms_per_nm3": {"mean": 69.878, "standard_error": 0.329}, "mean_coordination": {"mean": 5.119, "standard_error": 0.014}, "formation_energy_ev_per_atom": {"mean": -3.126, "standard_error": 0.006}, "r2scan_gap_ev": {"mean": 4.024, "standard_error": 0.094}, "hse06_gap_ev": {"mean": 5.139, "standard_error": 0.095}, "each_glass_density_g_per_cm3": [4.639, 4.671, 4.709, 4.693, 4.687, 4.808, 4.775, 4.787, 4.627, 4.841, 4.983, 4.676, 4.82, 4.66, 4.772, 4.756], "neighbours": {"Si": {"O": {"number": 4.005, "distance_angstrom": 1.631}}, "Ta": {"O": {"number": 5.552, "distance_angstrom": 1.988}}, "Y": {"O": {"number": 6.577, "distance_angstrom": 2.366}}}, "small_cells": {"asked": 6, "relaxed": 6, "with_hse06": 6, "whose_relaxation_ended_early": 0, "with_crystalline_order": 0}, "run_times": ["a learned potential's quench at 7 K/ps in LAMMPS, 4 melts to a run, 4 runs (401 to 402 atoms): 2,832 to 3,057 s each on 4 vCPUs (Intel Xeon).", "a learned potential's quench of 6 small cells in LAMMPS (79 atoms): 231 s on 4 vCPUs (AMD EPYC).", "r²SCAN relaxation, 6 runs (79 to 82 atoms): 36 to 106 s each on 16 vCPUs (AMD EPYC, Intel Xeon).", "r²SCAN single point, 6 runs (79 to 82 atoms): 6 to 12 s each on 16 vCPUs (AMD EPYC, Intel Xeon).", "HSE06 single point, 6 runs (79 to 82 atoms): 13 to 53 s each on 16 vCPUs (AMD EPYC, Intel Xeon)."]}